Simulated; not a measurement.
{"formula": "GaAl5", "space_group": "Cmmm", "property": "relaxed structure and formation energy", "method": {"name": "r²SCAN", "program": "dft", "known_error": "On alloys and other crystals with few anions or none in our tests, it missed measured formation enthalpies by 0.05 eV per atom and volumes by 1.5% on average. Its competing phases and elements may have used any of our builds. Put on one zero, their energies agreed within 0.13 meV per atom in nine of ten, but about one magnetic run in fifty ended in another state."}, "notes": ["A learned potential took the relaxation's first steps, and DFT finished it. No distortion of lower symmetry was looked for, except any that an order of spins or orbitals brings, so the crystal may be unstable against one.", "The hull is built from a list of measured and predicted phases of these elements, in the same method. Most of those were relaxed by a learned potential and then loosely by DFT, which in a few left the potential's cell as it was.", "The states at the Fermi level are averaged over about 0.1 eV.", "A label such as Al1 counts that element's sites, in the structure's order.", "The formation energy is relative to α-Ga and fcc Al.", "Our list of phases has no other structure of this formula, so none was compared."], "values": {"formation_energy_eV_per_atom": 0.032, "energy_above_hull_meV_per_atom": 32, "cohesive_energy_eV_per_atom": 3.43, "band_gap_eV": 0.0, "states_at_fermi_level_per_eV_per_atom": 0.37, "unenhanced_sommerfeld_coefficient_mJ_per_K2_per_mol_of_atoms": 0.86, "density_g_per_cm3": 3.53, "volume_Å3_per_atom": 16.04, "magnetic_order": "none", "dimensions_of_bonding": 3, "is_polar": false, "nearest_neighbours_Å": {"Al–Al": 2.8, "Ga–Al": 2.83}, "neighbours": {"Ga": "12 Al (4 at 2.83, 4 at 2.84 and 4 at 2.85 Å) [cuboctahedron]", "Al1": "8 Al (4 at 2.83 and 4 at 2.85 Å) and 4 Ga at 2.84 Å [cuboctahedron]", "Al2": "10 Al at 2.80 to 2.85 Å and 2 Ga at 2.83 Å [cuboctahedron]", "Al3": "10 Al at 2.80 to 2.84 Å and 2 Ga at 2.85 Å [cuboctahedron]"}, "shortest_distances_of_other_pairs_Å": {"Ga–Ga": 3.98}, "lowest_mixture_of_other_formulas": [{"formula": "Al", "share_of_atoms": 0.833}, {"formula": "Ga", "share_of_atoms": 0.167}], "energy_above_that_mixture_meV_per_atom": 32}, "structure": {"cell": {"a": 3.982, "b": 11.972, "c": 4.037}, "sites": [["Ga", "2a", 0, 0, 0], ["Al", "2c", 0.5, 0, 0.5], ["Al", "4i", 0, 0.3322, 0], ["Al", "4j", 0, 0.168, 0.5]], "relaxed_in": "r²SCAN", "before_relaxation": {"source": "a calculated one from the Alexandria database", "space_group": "Cmmm", "cell": {"a": 4.072, "b": 11.941, "c": 4.125}, "sites": [["Ga", "2a", 0, 0, 0], ["Al", "2c", 0.5, 0, 0.5], ["Al", "4i", 0, 0.3323, 0], ["Al", "4j", 0, 0.1679, 0.5]]}}, "notes_on_the_results": {"notes": ["The relaxed crystal is itself among the listed phases, one from Alexandria.", "No moments survive from a start with parallel spins."]}, "run_times": {"relaxation_and_ground_state": ["The learned potential PET-MAD, first guess at the structure, which DFT may not use (6 atoms): 11 s on 4 vCPUs (AMD EPYC).", "r²SCAN single point, 4 runs (6 atoms): from 6 s (120 k-points, spin-polarised) to 10 s (900 k-points) on 4 vCPUs (AMD EPYC), summing to 30 s.", "r²SCAN relaxation (6 atoms, 378 k-points, 9 steps): 15 s on 4 vCPUs (AMD EPYC).", "r²SCAN relaxation (6 atoms, 900 k-points, 6 steps): 7 s on 16 vCPUs (AMD EPYC).", "r²SCAN single point with band energies (6 atoms, 480 k-points, bands at 358 k-points): 6 s on 16 vCPUs (AMD EPYC).", "Together these used 7.2 vCPU-minutes."]}}